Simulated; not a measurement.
{"formula": "Zr3SnO8", "space_group": "P-43m", "property": "Raman spectrum", "method": {"name": "harmonic modes at Γ, from force constants, Born charges and Raman tensors by perturbation theory in r²SCAN, with Placzek's formula for a powder's areas at 532 nm and 300 K, off resonance", "program": "The DFT code, with our own scripts for the modes, their symmetries and their areas", "known_error": "In our tests on 40 insulators, half of 110 measured Raman lines were met within 1.4%, and nine in ten within 7%; the line of largest area was the one that is measured strongest in 8 of 10 crystals (whose spectra we took from memory), and no efficiency was set against a measured one."}, "notes": ["Strongest means of largest area. Widths aren't calculated, and a narrow line may stand taller.", "Only a few kinds of bond are examined in naming a mode's motion, so it may also stretch others.", "Polar modes are given at their transverse frequencies, with only the Raman area that is scattered within about 15 cm⁻¹ of those. Their longitudinal and oblique waves scatter at other frequencies, and are left out of the lines, the total and the shares.", "Stability away from Γ wasn't calculated.", "The values leave out spin–orbit coupling.", "The remaining notes are on the crystal's structure and ground state.", "The gap in r²SCAN is typically 20 to 30% too narrow, by our tests."], "values": {"lines_allowed_by_symmetry": 10, "strongest_line_cm-1": 151, "strongest_line_percent_of_area": 59, "strongest_line_efficiency_1e-9_per_cm_per_sr": 770, "total_efficiency_1e-9_per_cm_per_sr": 1300, "lines": [{"frequency_cm-1": 116, "symmetry": "T2", "area_percent_of_strongest": 2, "kinetic_energy_and_motion": "O 53%, Sn 43%"}, {"frequency_cm-1": 151, "symmetry": "E", "area_percent_of_strongest": 100, "kinetic_energy_and_motion": "O 100%"}, {"frequency_cm-1": 188, "symmetry": "T2", "area_percent_of_strongest": 2, "kinetic_energy_and_motion": "Zr 53%, O 33%"}, {"frequency_cm-1": 325, "symmetry": "T2", "area_percent_of_strongest": 2, "kinetic_energy_and_motion": "Zr 77%, O 20%"}, {"frequency_cm-1": 349, "symmetry": "A1", "area_percent_of_strongest": 12, "kinetic_energy_and_motion": "O 100%"}, {"frequency_cm-1": 432, "symmetry": "T2", "area_percent_of_strongest": 2, "kinetic_energy_and_motion": "O 78%"}, {"frequency_cm-1": 495, "symmetry": "T2", "area_percent_of_strongest": 34, "kinetic_energy_and_motion": "O 96%"}, {"frequency_cm-1": 666, "symmetry": "E", "area_percent_of_strongest": "<1", "kinetic_energy_and_motion": "O 100%"}, {"frequency_cm-1": 709, "symmetry": "T2", "area_percent_of_strongest": "<1", "kinetic_energy_and_motion": "O 95%; stretches Sn–O"}, {"frequency_cm-1": 726, "symmetry": "A1", "area_percent_of_strongest": 15, "kinetic_energy_and_motion": "O 100%; stretches Sn–O"}], "optical_modes_by_where_symmetry_allows_them": {"Raman": "2A1 + 2E", "Raman and infrared": "6T2", "neither Raman nor infrared": "3T1"}, "mean_electronic_permittivity": 5.0}, "structure": {"cell": {"a": 5.128}, "sites": [["Zr", "3c", 0, 0.5, 0.5], ["Sn", "1a", 0, 0, 0], ["O", "4e", 0.2219, 0.2219, 0.2219], ["O", "4e", 0.711, 0.711, 0.711]], "relaxed_in": "r²SCAN", "starting_structure": "a calculated one from the Alexandria database"}, "ground_state": {"method": "r²SCAN", "program": "dft", "energy_above_hull_meV_per_atom": 48, "magnetic_order": "none"}, "notes_on_the_results": {"notes": ["For the three strongest lines, the sites with at least 15% of the kinetic energy are: O1 (70%) and O2 (30%) in the E line at 151 cm⁻¹; O2 (60%) and O1 (36%) in the T2 line at 495 cm⁻¹; O1 (90%) in the A1 line at 726 cm⁻¹. An element's sites are numbered in the structure's order."]}, "run_times": {"this_property": ["r²SCAN DFPT Γ-point phonons, permittivity and Born charges with their ground state (12 atoms, 5×5×5 k-mesh, further k-points of its own for the field's response): 49 s on 4 vCPUs (Intel Xeon 6975P-C).", "r²SCAN DFPT Raman tensors and χ⁽²⁾ with their ground state (12 atoms, 3×3×3 k-mesh, 4×4×4 k-mesh for the density and further k-points of its own for the field's response): 22 s on 16 vCPUs (AMD EPYC).", "Together these used 9.1 vCPU-minutes."]}}